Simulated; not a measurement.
{"formula": "La3Rh4In4", "space_group": "Immm", "property": "plasma frequency and Fermi velocity", "method": {"name": "r²SCAN", "program": "The DFT code and BoltzTraP2 26.3.1", "known_error": "In our tests on 28 metals, its plasma frequencies missed the measured ones by 13% in the median and were mostly too high, most of all in the magnets Fe and FeSn, at 1.7 and 2.6 times the measured."}, "notes": ["BoltzTraP2 interpolated the bands from 372 irreducible k-points. The sums over the Fermi surface are at 300 K, without spin–orbit coupling. The plasma frequency is Drude's, unscreened. All electrons are taken to have one mean free path λ, which isn't calculated. Correlations that make electrons heavier are left out."], "values": {"plasma_frequency_eV": 3.26, "rms_fermi_velocity_1e5_m_per_s": 4.22, "resistivity_times_mean_free_path_1e-16_ohm_m2": 21.0, "lowest_plasma_frequency_eV": 2.58, "highest_plasma_frequency_eV": 4.04, "resistivity_times_mean_free_path_along_best_axis_1e-16_ohm_m2": 14.2, "resistivity_times_mean_free_path_along_worst_axis_1e-16_ohm_m2": 32.7}, "structure": {"cell": {"a": 4.035, "b": 8.084, "c": 15.2}, "sites": [["La", "2a", 0, 0, 0], ["La", "4j", 0.5, 0, 0.3863], ["Rh", "4h", 0, 0.2251, 0.5], ["Rh", "4i", 0, 0, 0.2369], ["In", "8l", 0, 0.3078, 0.326]], "relaxed_in": "r²SCAN", "starting_structure": "a calculated one from the Alexandria database"}, "ground_state": {"method": "r²SCAN", "program": "dft", "energy_above_hull_meV_per_atom": 46, "magnetic_order": "none"}, "notes_on_the_results": {"notes": ["The plasma frequency is 4.04 eV along a, 2.98 along b and 2.58 along c, with a root mean square of 3.26. On their own k-mesh, these sums have 0.51 states per eV and atom at the Fermi level.", "The resistivity times λ is 14.2 × 10⁻¹⁶ Ω m² along a, 23.8 along b and 32.7 along c, with a harmonic mean of 21.0."]}, "run_times": {"this_property": ["r²SCAN single point with band energies, 5 runs (11 atoms, 192 k-points): from 7 s (bands at 60 k-points) to 21 s (bands at 320 k-points) on 16 vCPUs (AMD EPYC), summing to 73 s.", "BoltzTraP2, band interpolation and Boltzmann transport, 3 runs (11 atoms, 7 bands): from 3 s (60 irreducible k-points) to 3 s (372 irreducible k-points) on 4 vCPUs (AMD EPYC), summing to 9 s.", "Together these used 20 vCPU-minutes."]}}